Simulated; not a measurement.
{"formula": "SrSbS2F", "space_group": "P-1", "property": "band gap", "method": {"name": "HSE06, without phonons or spin–orbit coupling, but for the values that name the coupling", "program": "dft", "known_error": "In our tests on 150 semiconductors to which it gave 1 to 4 eV, HSE06 missed the measured gap by 0.3 eV on average, and was up to about 1 eV too narrow in ionic ones."}, "notes": ["HSE06's band edges were sought on its k-mesh, at points where the ground state's bands lie at or near their edges, and where its own levels pointed to a narrower gap. So a place that symmetry doesn't fix is usually taken from those bands, and is only rough.", "The change that spin–orbit coupling makes to the gap is from HSE06 made self-consistent with it.", "Coordinates of k are in the reciprocal axes of the conventional cell."], "values": {"band_gap_eV": 2.06, "gap_type": "indirect", "valence_top_at": "near k = (−0.39, 0.46, 0.1)", "conduction_bottom_at": "zone-boundary point k = (0, 0.5, 0)", "least_direct_gap_eV": 2.1, "least_direct_gap_at": "zone-boundary point k = (0, 0.5, 0)", "band_gap_with_spin_orbit_eV": 2.04, "least_direct_gap_with_spin_orbit_eV": 2.08}, "structure": {"cell": {"a": 5.785, "b": 5.857, "c": 13.34, "alpha": 85.58, "beta": 86.12, "gamma": 89.84}, "sites": [["Sr", "2i", 0.2318, 0.4792, 0.106], ["Sr", "2i", 0.2682, 0.0162, 0.8939], ["Sb", "2i", 0.2295, 0.9635, 0.3688], ["Sb", "2i", 0.2735, 0.5975, 0.6318], ["S", "2i", 0.1599, 0.3813, 0.3772], ["S", "2i", 0.2186, 0.9615, 0.1909], ["S", "2i", 0.2809, 0.5278, 0.8093], ["S", "2i", 0.335, 0.0203, 0.6291], ["F", "2i", 0.0001, 0.2489, 0.9993], ["F", "2i", 0.5, 0.2516, 0.9992]], "relaxed_in": "r²SCAN+rVV10", "starting_structure": "a calculated one from the Open Quantum Materials Database"}, "ground_state": {"method": "r²SCAN+rVV10", "program": "dft", "energy_above_hull_meV_per_atom": 0, "band_gap_eV": 1.6, "band_gap_with_spin_orbit_eV": 1.59, "magnetic_order": "none"}, "run_times": {"this_property": ["HSE06 single point with band energies (20 atoms, 24 k-points, bands at 6 k-points): 35 s on 32 vCPUs (AMD EPYC).", "HSE06 single point with band energies (20 atoms, 8 k-points, bands at 1 k-point): 12 s on 16 vCPUs (AMD EPYC).", "HSE06+SOC single point with band energies (20 atoms, 8 k-points, bands at 1 k-point): 73 s on 32 vCPUs (AMD EPYC).", "Together these used 61 vCPU-minutes."]}}